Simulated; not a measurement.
{"formula": "MgRhCuIn", "space_group": "F-43m", "property": "relaxed structure and formation energy", "method": {"name": "r²SCAN", "program": "dft", "known_error": "On alloys and other crystals with few anions or none in our tests, it missed measured formation enthalpies by 0.05 eV per atom and volumes by 1.5% on average. Its competing phases and elements may have used any of our builds. Put on one zero, their energies agreed within 0.13 meV per atom in nine of ten, but about one magnetic run in fifty ended in another state."}, "notes": ["A learned potential took the relaxation's first steps, and DFT finished it. No distortion of lower symmetry was looked for, except any that an order of spins or orbitals brings, so the crystal may be unstable against one.", "The hull is built from a list of measured and predicted phases of these elements, in the same method. Most of those were relaxed by a learned potential and then loosely by DFT, which in a few left the potential's cell as it was.", "In our tests the cohesive energies of 22 transition metals missed by 0.4 eV per atom on average, and a compound carries its elements' errors in proportion.", "The states at the Fermi level are averaged over about 0.1 eV.", "The formation energy is relative to hcp Mg, fcc Rh, fcc Cu and tetragonal In.", "Our list of phases has no other structure of this formula, so none was compared."], "values": {"formation_energy_eV_per_atom": -0.328, "energy_above_hull_meV_per_atom": 61, "cohesive_energy_eV_per_atom": 3.69, "band_gap_eV": 0.0, "states_at_fermi_level_per_eV_per_atom": 0.41, "unenhanced_sommerfeld_coefficient_mJ_per_K2_per_mol_of_atoms": 0.98, "density_g_per_cm3": 8.1, "volume_Å3_per_atom": 15.65, "magnetic_order": "none", "dimensions_of_bonding": 3, "is_polar": false, "nearest_neighbours_Å": {"Mg–Cu": 2.73, "Mg–Rh": 2.73, "Rh–In": 2.73}, "neighbours": {"Mg": "4 Rh at 2.73 Å, 4 Cu at 2.73 Å and 6 In at 3.15 Å", "Rh": "4 In at 2.73 Å, 4 Mg at 2.73 Å and 6 Cu at 3.15 Å", "Cu": "4 Mg at 2.73 Å, 4 In at 2.73 Å and 6 Rh at 3.15 Å", "In": "4 Rh at 2.73 Å, 4 Cu at 2.73 Å and 6 Mg at 3.15 Å"}, "lowest_mixture_of_other_formulas": [{"formula": "MgRhIn", "space_group": "P4_2/mmc", "share_of_atoms": 0.375, "formation_energy_eV_per_atom": -0.513, "structure_is_from": "Alexandria"}, {"formula": "MgCu4In", "space_group": "F-43m", "share_of_atoms": 0.25, "formation_energy_eV_per_atom": -0.121, "structure_is_from": "the Materials Project"}, {"formula": "MgRh3In2", "space_group": "P-3m1", "share_of_atoms": 0.25, "formation_energy_eV_per_atom": -0.603, "structure_is_by_analogy": true}, {"formula": "MgCu2", "space_group": "Fd-3m", "share_of_atoms": 0.125, "formation_energy_eV_per_atom": -0.126, "structure_is_from": "the Materials Project"}], "energy_above_that_mixture_meV_per_atom": 61}, "structure": {"cell": {"a": 6.304}, "sites": [["Mg", "4a", 0, 0, 0], ["Rh", "4c", 0.25, 0.25, 0.25], ["Cu", "4d", 0.75, 0.75, 0.75], ["In", "4b", 0.5, 0.5, 0.5]], "relaxed_in": "r²SCAN", "before_relaxation": {"source": "a calculated one from the Open Quantum Materials Database", "space_group": "F-43m", "cell": {"a": 6.363}, "sites": [["Mg", "4a", 0, 0, 0], ["Rh", "4c", 0.25, 0.25, 0.25], ["Cu", "4d", 0.75, 0.75, 0.75], ["In", "4b", 0.5, 0.5, 0.5]]}}, "notes_on_the_results": {"notes": ["No lower state came from starting with parallel or opposed spins."]}, "run_times": {"relaxation_and_ground_state": ["The learned potential PET-MAD, first guess at the structure, which DFT may not use (4 atoms): 15 s on 4 vCPUs (AMD EPYC).", "r²SCAN single point, 7 runs: from 6 s (4 atoms, 5×5×5 k-mesh, spin-polarised) to 19 s (8 atoms, 256 k-points, spin-polarised, light settings) on 4 vCPUs (AMD EPYC), summing to 71 s.", "r²SCAN relaxation, 2 runs (4 atoms, 4 steps): 11 s (9×9×9 k-mesh) and 19 s (15×15×15 k-mesh) on 4 vCPUs (AMD EPYC).", "r²SCAN single point with band energies (4 atoms, 9×9×9 k-mesh, bands at 132 k-points): 10 s on 4 vCPUs (AMD EPYC).", "Together these used 8.4 vCPU-minutes."]}}